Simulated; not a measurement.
{"formula": "MnTiO3", "space_group": "R-3", "property": "relaxed structure and ground state", "method": {"name": "vdW-DF3-opt2", "program": "VASP 6.6.1", "in_general": "The crystal is relaxed with density functional theory in VASP, a plane-wave PAW code, using vdW-DF3-opt2, a nonlocal van der Waals functional, with spin. DFT starts from a learned potential's guess (PET-MAD or PET-OMat) where that lies near the starting structure, and from the starting structure too where the guess goes far. A few collinear magnetic orders are tried wherever a moment survives, and the relaxation keeps the starting symmetry unless such an order lowers it. All this is at 0 K, for perfectly ordered crystals, without zero-point energy, spin–orbit coupling or a Hubbard U. VASP gives the energies, forces and stresses, and our own optimiser moves the atoms and the cell, with the stress corrected for the finite cutoff.", "caveats": ["This functional's exchange is a GGA's, which makes a magnetic insulator's gap far too narrow, or closes it. In our test rev-vdW-DF2 gave NiCl₂ 1.0 eV, where HSE06 gave 4.2."]}, "notes": ["This functional's exchange is a GGA's, which makes a magnetic insulator's gap far too narrow, or closes it. In our test rev-vdW-DF2 gave NiCl₂ 1.0 eV, where HSE06 gave 4.2."], "values": {"volume_Å3_per_atom": 10.63, "density_g_per_cm3": 4.71, "formation_energy_eV_per_atom": -2.601, "band_gap_eV": 1.19, "least_direct_gap_eV": 1.31, "magnetic_order": "antiferromagnetic", "net_spin_moment_μB_per_formula_unit": 0.0, "largest_atomic_spin_moment_μB": 3.86}, "structure": {"cell": {"a": 5.101, "c": 14.157}, "sites": [["Mn", "6c", 0, 0, 0.143], ["Ti", "6c", 0, 0, 0.353], ["O", "18f", 0.016, 0.371, 0.9214]], "relaxed_in": "vdW-DF3-opt2", "starting_structure": "a measured one from the Crystallography Open Database", "before_relaxation": {"space_group": "R-3", "cell": {"a": 5.139, "c": 14.286}, "sites": [["Mn", "6c", 0, 0, 0.1398], ["Ti", "6c", 0, 0, 0.3522], ["O", "18f", 0.0133, 0.3759, 0.9241]]}}, "measured": ["Measured at an unlisted temperature: a = 5.139 Å and c = 14.286 Å (Liferovich and Mitchell, Physics and Chemistry of Minerals, 2005; COD 9007384). The relaxed volume is 2.4% smaller. In the measured cell, the relaxed fractional coordinates put every atom within 0.06 Å of its measured place."], "notes_on_the_results": {"notes": ["Relaxed MnTiO₃: space group R-3, 10 atoms in the primitive cell, 10.63 Å³ per atom, 4.71 g/cm³", "Neighbours: Mn has 6 O (3 at 2.06 and 3 at 2.23 Å) [MnO₆ octahedron, angles 75 to 102°]. Ti has 6 O (3 at 1.89 and 3 at 2.10 Å) [TiO₆ octahedron, uneven bonds, angles 81 to 102°]. O has 2 Ti at 1.89 and 2.10 Å and 2 Mn at 2.06 and 2.23 Å. The shortest Mn–Ti distance is 2.97 Å, Ti–Ti 3.00 Å and Mn–Mn 3.02 Å.", "Formation energy: −2.601 eV per atom, from antiferromagnetic fcc Mn (space group Fm-3m, not its usual form), ω-Ti (space group P6/mmm; vdW-DF3-opt2 puts this form 12 meV per atom lower than hcp Ti) and O₂ molecules.", "Magnetism: antiferromagnetic, with no net moment. Spins are opposed in all of the Mn–Mn pairs at 3.02 Å and in all at 4.05 Å. The spins form alternating (012) layers, 1.6 to 2.1 Å apart. The moments within atomic spheres, whose radii are about 0.4 of each atom's shortest bond and so grow with it, are Mn ±3.86 μB.", "This is the lowest state found from eight collinear starts. On the structure relaxed from parallel spins, rougher runs with fewer k-points give the states these energies in meV per Mn, by the share of Mn–Mn pairs that are opposed: this order (all at 3.05 Å and all at 3.94 Å), −78; all at 3.05 Å and none at 3.94 Å, −73; 2/3 at 3.05 Å and none at 3.94 Å, −63; 2/3 at 3.05 Å and all at 3.94 Å, −56; parallel, 0. With each relaxed and with the full k-points, this state lies 84 meV per Mn below parallel spins. The list leaves out further states, from −41 up.", "Band gap (vdW-DF3-opt2): 1.19 eV, indirect, from a point near k = (0.42, −0.04, 0.76) to the zone-boundary point k = (0, 0.5, 1). The least direct gap is 1.31 eV, at a point near k = (0.5, −0.09, 0.72). Here k is in the reciprocal axes of the conventional cell."]}, "run_times": {"this_calculation": ["VASP, vdW-DF3-opt2 single point, 7 runs (10 atoms, spin-polarised): from 48 s (50 k-points, light settings) to 2.5 min (6×6×6 k-mesh) on 16 vCPUs, summing to 9.4 min.", "VASP, vdW-DF3-opt2 single point, 6 runs (20 atoms, spin-polarised, light settings): from 1.9 min (49 k-points) to 3.8 min (64 k-points) on 32 vCPUs, summing to 17 min.", "The learned potential PET-OMat, finite-difference Hessian to precondition DFT's relaxation, 3 runs (10 atoms): 10 to 14 s each on 4 vCPUs (Intel Xeon), summing to 37 s.", "VASP, vdW-DF3-opt2 relaxation, 3 runs (10 atoms, spin-polarised): from 3.4 min (4×4×4 k-mesh, 4 steps) to 10 min (50 k-points, 4 steps) on 16 vCPUs, summing to 17 min.", "VASP, vdW-DF3-opt2 single point with band energies (10 atoms, 6×6×6 k-mesh, bands at 173 k-points, spin-polarised): 6.5 min on 16 vCPUs (AMD EPYC).", "Together these used 18 vCPU-hours."]}}